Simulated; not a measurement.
{"formula": "Zr2Pd2AlSb", "space_group": "I-42d", "property": "elastic stiffness", "method": {"name": "r²SCAN, from the stresses under strains of about 1% with the atoms relaxed, at 0 K", "program": "dft", "known_error": "In our tests of r²SCAN on semiconductors and insulators without moments, the bulk modulus was typically 6% from the measured one (167 crystals), and the shear modulus 4%, mostly too high (57)."}, "notes": ["The constants are the independent ones, in Voigt's notation, with x along a and y in the plane of a and b.", "The first three moduli are a polycrystal's, as Hill's means of Reuss's and Voigt's bounds, and they give the sound speeds and the Debye temperature. The hydrostatic bulk modulus is a single crystal's, in the limit of zero pressure. The minimum conductivity is Cahill's estimate of what vibrations alone would carry in the same solid fully disordered, at high temperature, and isn't the crystal's.", "An elastically stable crystal can still have unstable vibrations.", "The values leave out spin–orbit coupling.", "The remaining notes are on the crystal's structure and ground state.", "In an intermetallic compound, boride, carbide or silicide of a transition metal, the gap in r²SCAN can be too wide as well as too narrow."], "values": {"bulk_modulus_GPa": 128, "shear_modulus_GPa": 59.9, "young_modulus_GPa": 155, "poisson_ratio": 0.3, "elastically_stable": true, "elastic_constants_GPa": {"C11": 196, "C12": 96.2, "C13": 94.5, "C33": 192, "C44": 68.0, "C66": 67.4}, "density_g_per_cm3": 7.3, "hydrostatic_bulk_modulus_GPa": 128, "bulk_modulus_bounds_GPa": [128, 128], "shear_modulus_bounds_GPa": [59.2, 60.6], "universal_anisotropy_index": 0.11, "bulk_over_shear_modulus": 2.14, "young_moduli_along_x_y_z_GPa": [133, 133, 131], "linear_compressibilities_along_x_y_z_per_TPa": [2.55, 2.55, 2.7], "longitudinal_sound_speed_km_per_s": 5.34, "transverse_sound_speed_km_per_s": 2.87, "mean_sound_speed_km_per_s": 3.2, "debye_temperature_K": 347, "minimum_lattice_thermal_conductivity_W_per_m_K": 0.82}, "structure": {"cell": {"a": 6.278, "c": 12.566}, "sites": [["Zr", "8c", 0, 0, 0.2456], ["Pd", "8d", 0.2413, 0.25, 0.125], ["Al", "4a", 0, 0, 0], ["Sb", "4b", 0, 0, 0.5]], "relaxed_in": "r²SCAN", "starting_structure": "a calculated one from the Open Quantum Materials Database"}, "ground_state": {"method": "r²SCAN", "program": "dft", "energy_above_hull_meV_per_atom": 18, "magnetic_order": "none"}, "run_times": {"this_property": ["r²SCAN relaxation in a fixed cell for the elastic constants, 4 runs (12 atoms, 200 k-points, 4 steps): 24 to 33 s each on 16 vCPUs (AMD EPYC), summing to 1.9 min."]}}